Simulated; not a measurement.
{"formula": "FrMoCl6", "space_group": "C2/c", "property": "effective masses", "method": {"name": "r²SCAN+U+rVV10 without spin–orbit coupling or phonons, as the bare bands' conductivity masses, averaged over each edge's carriers at 300 K", "program": "The DFT code and BoltzTraP2 26.3.1", "known_error": "We have no test on magnets or on bands as narrow as its electrons', whose masses depend strongly on the functional and the U, and whose real carriers often hop as small polarons."}, "notes": ["A carrier's mass is the harmonic mean over directions.", "The distance to the next band is the least at one k-point, among the states within 0.1 eV of the edge.", "A density-of-states mass is that of one band with both spins which would hold as many carriers.", "Spin–orbit coupling on its heavy atoms can change the masses markedly.", "The moments are held in their order, which a real crystal may have lost at 300 K. Another order, even of nearly the same energy, can halve or double a heavy mass.", "These masses can depend strongly on the U, and with the same U two codes differed by a quarter in one of our tests. Real carriers in such a crystal may hop as small polarons, which are left out.", "Coordinates of k are in the reciprocal axes of the conventional cell.", "The remaining notes are on the crystal's structure and ground state.", "Nearly all the compounds of Fr from which the hull is built are copies of like elements' compounds, so a missing competing phase is likelier than usual.", "r²SCAN+U+rVV10 can choose the wrong magnetic order, or give one to a crystal that really has none."], "caution": "The crystal's structure or ground state is in some doubt; see the notes after the results.", "structure": {"cell": {"a": 12.064, "b": 6.24, "c": 12.328, "beta": 101.55}, "sites": [["Fr", "4e", 0, 0.1095, 0.25], ["Mo", "4c", 0.25, 0.25, 0], ["Cl", "8f", 0.0806, 0.3906, 0.9001], ["Cl", "8f", 0.155, 0.0579, 0.5398], ["Cl", "8f", 0.2148, 0.4167, 0.1612]], "relaxed_in": "r²SCAN+U+rVV10 (U = 2.7 eV on Mo)", "starting_structure": "a guess, made by putting other elements into another crystal's structure, with its cell estimated from like compounds, by learned potentials and a fit to DFT's volumes"}, "values": {"electron_mass_mₑ": 4.7, "electron_masses_by_direction_mₑ": {"along b": 3.3, "at 7° from a": 4.6, "at 7° from the normal to the ab plane": 8.7}, "electron_density_of_states_mass_mₑ": 2.8, "effective_density_of_conduction_states_at_300_K_per_cm3": 1.2e+20, "conduction_bottom_at": "Γ", "distance_to_the_next_conduction_band_of_its_spin_eV": 0.0, "distance_to_the_conduction_bottom_of_the_other_spin_eV": 0.74, "hole_mass_mₑ": 3.0, "hole_masses_by_direction_mₑ": {"along c": 1.7, "normal to the bc plane": 3.6, "along b": 6.9}, "hole_density_of_states_mass_mₑ": 1.9, "effective_density_of_valence_states_at_300_K_per_cm3": 6.4e+19, "valence_top_at": "zone-boundary point k = (1, 0, 0)", "distance_to_the_next_valence_band_of_its_spin_eV": 0.16, "distance_to_the_valence_top_of_the_other_spin_eV": 0.67}, "ground_state": {"method": "r²SCAN+U+rVV10", "program": "dft", "energy_above_hull_meV_per_atom": 3, "magnetic_order": "ferromagnetic", "kind_of_order_is_decided_in_this_method": false}, "notes_on_the_results": {"notes": ["The remaining notes are on the crystal's structure and ground state.", "The magnetic order is undecided, since the lowest states are too close to rank with confidence.", "The gap depends on the order: in r²SCAN+U+rVV10 and on the same k-points, another state, with opposed spins and no net moment, has a gap that is 0.11 eV wider.", "The gap in r²SCAN+U+rVV10 may be too narrow, but a U on Mo or W can also open a gap in a crystal that is really a metal."]}, "run_times": {"this_property": ["r²SCAN+U+rVV10 single point with band energies, 6 runs (16 atoms, 96 k-points, spin-polarised): from 41 s (bands at 43 k-points) to 3.9 min (bands at 264 k-points) on 16 vCPUs, summing to 14 min.", "BoltzTraP2, band interpolation and Boltzmann transport (16 atoms, 6 bands, 622 irreducible k-points): 22 s on 4 vCPUs (Intel Xeon).", "Together these used 3.7 vCPU-hours."]}}